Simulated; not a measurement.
{"formula": "CuInS2", "space_group": "P-4m2", "property": "point defect", "of": {"defect": "interstitial S"}, "method": {"name": "r²SCAN supercell at one k-point, searched from several starting structures in PBEsol, corrected for its size, and set against HSE06's band edges, with the energies of the states that are stable or nearly so from a larger supercell of 96 atoms", "program": "VASP 6.6.1, with our DFT code for the band edges and the permittivity, and pydefect 0.10.1 for the correction", "known_error": "This sort of defect wasn't checked systematically, but donors' levels deeper than 0.1 eV were 0.4 eV from measured ones on average, and anion vacancies' 0.6 eV; formation energies were 0.5 eV off for Schottky and Frenkel pairs, nearly all in halides, and a like calculation of neutral oxygen vacancies was 0.8 eV off; those tests had no larger supercell."}, "notes": ["Charges from 0 to −2 were calculated, in a supercell of 48 atoms whose images lie 10.4 Å apart. There, at one mean-value k-point, away from Γ, VASP relaxed 18 defect structures with PBEsol, and then, with r²SCAN, the best at each charge that the defect held. A relaxation stops, often at its first step in the second functional, once it is predicted to gain under 4 meV more in the first or 8 meV in the second, and that gain is counted. One that runs out of steps may have up to 50 meV left. The size correction (after Kumagai and Oba) uses a static permittivity of 11.7 to 12.3 by axis. Across a direct gap of only 0.32 eV that permittivity may be too large, and so the correction too small.", "Only its likeliest places were calculated, so a lower one may have been missed. Only the nearest neighbours are listed, so longer bonds may be left out.", "The remaining notes are on the crystal's structure and ground state.", "r²SCAN puts Cu's and Ag's filled d levels too high, so such a compound's gap is typically 0.6 to 1.1 eV too narrow, and can close."], "caution": "Some of these results are doubtful; see the notes after them.", "values": {"host_band_gap_eV": 1.12, "stable_charges": [0], "further_charges_may_be_stable": true, "transition_levels": [], "formation_energy_with_fermi_level_at_valence_band_top_eV": {"0": 1.78, "-1": 3.46}, "formation_energy_with_fermi_level_in_mid_gap_eV": 1.78, "growth_for_these_energies": {"favours_the_defect": "most", "chemical_potentials_from_elements_at_0_K_eV": {"S": -0.07}, "in_equilibrium_with": ["solid Cu₂InS₃ from Alexandria", "solid CuIn₅S₈ from the Materials Project"]}, "opposite_growth": {"chemical_potentials_from_elements_at_0_K_eV": {"S": -1.15}, "in_equilibrium_with": ["elemental Cu", "solid InS from the Materials Project"], "adds_to_formation_energy_eV": 1.08}}, "structure": {"cell": {"a": 3.932, "c": 5.49}, "sites": [["Cu", "1a", 0, 0, 0], ["In", "1c", 0.5, 0.5, 0.5], ["S", "2g", 0, 0.5, 0.2222]], "relaxed_in": "r²SCAN", "starting_structure": "a calculated one from the Open Quantum Materials Database"}, "ground_state": {"method": "r²SCAN", "program": "our DFT code", "energy_above_hull_meV_per_atom": 0, "magnetic_order": "none"}, "notes_on_the_results": {"notes": ["Aligned by the mean electrostatic potential, HSE06's valence-band top lies 0.68 eV below r²SCAN's, and its conduction-band bottom 0.10 eV above r²SCAN's, whose gap is 0.34 eV with the supercell's settings. Unless it is said below, a deep level stays put while those edges move, so its depth changes by that edge's shift.", "With r²SCAN, VASP also relaxed the states that are stable or nearly so in a larger supercell, of 96 atoms whose images lie 13.5 Å apart, and corrected them likewise. That changed their energies by +0.05 eV at 0. The results include those changes, while the structures and any other state's energy are the first cell's. Counting from the valence-band top, the first cell alone gave no level in the gap.", "The defect is neutral at every Fermi level, with no level in the gap.", "At a charge of 0, it has 1 Cu at 2.22 Å, 1 S at 2.25 Å and 2 In at 2.64 Å, and one S atom has moved 1.2 Å away from it.", "From its element at 0 K, whatever else that would form, it costs 0.07 eV less.", "No run was made at a positive charge, since the search stops where PBEsol shows no level of the defect's own for more holes, so such a state isn't ruled out.", "With the Fermi level at the valence-band top, the formation energy is 5.20 eV at a charge of −2. By these runs that charge is never stable, and in a larger cell the defect may not keep it.", "Another form of this crystal is 1 meV per atom lower, so this one may be unstable to a distortion that this supercell can't hold."]}, "run_times": {"this_property": ["Our DFT code, r²SCAN single point (4 atoms, 96 k-points): 11 s on 4 vCPUs (AMD EPYC 7R43).", "Our DFT code, HSE06 single point with band energies (4 atoms, 245 k-points, bands at 4 k-points): 37 s on 16 vCPUs (AMD EPYC).", "Our DFT code, r²SCAN single point with band energies (4 atoms, 216 k-points, bands at 4 k-points): 7 s on 4 vCPUs (AMD EPYC).", "Our DFT code, r²SCAN DFPT Γ-point phonons, permittivity and Born charges with their ground state (4 atoms, 490 k-points, 5,415-point k-mesh for the density and further k-points of its own for the field's response): 2.0 min on 4 vCPUs (Intel Xeon Platinum 8488C).", "pydefect, finite-size charge corrections, 10 runs: 2 to 3 s each on 4 vCPUs (Intel Xeon), summing to 24 s.", "Its runs, timed or not, include those on the perfect crystal, and any on an element, but not those behind its hull of competing phases."]}}